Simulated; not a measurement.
{"formula": "Ta2MoZn", "space_group": "P4/mmm", "property": "Bader charges", "method": {"name": "r²SCAN, with Bader's analysis of the density", "program": "our DFT code", "known_error": "In our tests on over 100 crystals, our DFT code's and VASP's mean charges of an element differed by 0.01 e in the median, and by about 0.3 e at most, in perchlorates, where our DFT code's match a calculation with all the electrons."}, "notes": ["A Bader charge is not an oxidation state: in a salt it's usually smaller, and in an alloy it also counts how the atoms share the space.", "Our own script averages the atoms' charges, and gives any maximum of the density on a bond between two like atoms of a non-metal or metalloid to those atoms.", "Electrons between the atoms, as in an electride, count as an atom's unless the density has a maximum there.", "The values leave out spin–orbit coupling."], "values": {"mean_charges_e": {"Ta": 0.65, "Mo": -0.6, "Zn": -0.71}, "mean_basin_volumes_Å3": {"Ta": 16.1, "Mo": 17.6, "Zn": 15.5}}, "structure": {"cell": {"a": 3.273, "c": 6.092}, "sites": [["Ta", "2g", 0, 0, 0.2469], ["Mo", "1c", 0.5, 0.5, 0], ["Zn", "1d", 0.5, 0.5, 0.5]], "relaxed_in": "r²SCAN", "starting_structure": "a calculated one from the Alexandria database"}, "ground_state": {"method": "r²SCAN", "program": "our DFT code", "energy_above_hull_meV_per_atom": 74, "magnetic_order": "none"}, "run_times": {"this_property": ["Our DFT code, r²SCAN single point with Bader charges (4 atoms, 3,150 k-points): 22 s on 4 vCPUs (Intel Xeon)."]}}